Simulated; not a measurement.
{"property": "migration barrier of a dopant or an impurity", "host": "BAs", "host_structure": "zinc-blende", "guest": "Pd", "defect": "interstitial Pd", "charge": 0, "unpaired_electrons": 0, "choice_of_charge": "A rough first look in r²SCAN tried the charges +2, +1 and 0, and set aside +2 and +1, for which it had no lowest form that held its carriers. This one was taken as the only one left. It needn't be the stable one at a given Fermi level.", "definition": "The highest point of the lowest path that was found on which the guest can travel without end in at least one direction, counted from the defect's lowest form (a form is a relaxed local minimum), at a fixed charge and spin. As for diffusion in equilibrium, the path needn't pass through that form, though a guest that starts there has to get out of it first. The guest may take a host atom's site while that atom stays beside it (within 3.3 Å for the lowest form, unless the path has a lower one, and about 4.7 Å on the way, or 0.3 Å more in the larger cell). It leaves out the energy to form the defect, and any trapping at others.", "method": "Plane-wave PAW DFT in our DFT code, on the host's r²SCAN lattice, with the supercell fixed and all atoms free. Forms were relaxed from many starts and joined by climbing-image elastic bands, in r²SCAN at 420 eV, in 64 sites with 2×2×2 k-points. The search then went on from its low forms and hops in 216 sites with one mean-value k-point. In all it took 38 relaxations and 22 bands in r²SCAN. r²SCAN's barrier is from single points on the deciding structures, at 520 eV with 2×2×2 k-points. HSE06's adds to each of those the change from r²SCAN to HSE06 in the 64-site cell, where both relaxed the forms and the bands. HSE06 had no search of its own. The barrier has no spin polarisation. Single points at 420 eV, with the searches' k-points, then tested the lowest form and the highest saddle against r²SCAN's triplet and, if that lay under 2.5 eV above, against a start with opposite spins. Warnings about magnetism can come from those. There is no zero-point, thermal, spin–orbit or added dispersion term.", "known_errors": "Against measured barriers of interstitials, r²SCAN missed 13 in covalent semiconductors, mostly silicon, by 0.11 eV on average (at worst 0.75 too low); 5 of H, Li and He in TiO₂, SnO₂ and In₂O₃ by 0.42 eV on average (at worst 1.15 too low); and 10 loosely measured ones, most in nitrides, by 0.43 eV on average (at worst 1.15 too low). HSE06 did about as well. None was of a halogen or in HfO₂, ZrO₂ or Al₂O₃, and a measured barrier can include trapping or be along a harder direction. The search can miss a lower form or path. A second one, with other random starts and twice the effort, moved 3 of 97 barriers by over 0.1 eV. VASP, on the same structures, came within 0.02 eV of 18 r²SCAN barriers of closed-shell defects in hosts with a gap, on average, and 0.11 at worst.", "migration_barrier_eV": {"r2SCAN": 1.06, "HSE06": 1.09}, "r2SCAN_barrier_is_for_travel": "in all three dimensions", "directions": {"about": "These are r²SCAN's as relaxed, and those by extent count from form A. Directions and planes are in the conventional cell, and stand for their equivalents, which together may span more dimensions than one path does. All but the lowest had a lighter search, and so are upper bounds.", "r2SCAN_barriers_by_extent_of_travel_eV": {"in all three dimensions": 1.07}}, "path": {"about": "Structures and energies here are r²SCAN's as relaxed, before the final single points, and energies count from form A. A letter stands for all of a form's copies by symmetry, and a hop may be taken either way. Up to five of the lowest forms are listed, with those on the path. Other atoms than those named may lie well off their sites.", "forms": {"A": {"r2SCAN_energy_eV": 0.0, "is": "Pd between the sites. Nearest to the guest are 3 B at 2.13 Å, 3 As at 2.38 to 2.39 Å and 1 B at 2.46 Å."}}, "hops": [{"hop": 1, "between": ["A", "A"], "largest_moves": "Pd by 3.1 Å", "r2SCAN_energies_along_it_eV": [0.02, 0.32, 0.92, 1.07, 0.97, 0.63, 0.06, 0.02, 0.0], "is_the_highest": true}], "a_sequence_of_hops_that_repeats": [1], "at_the_highest_saddle": "Nearest to the guest are 4 As at 2.28 to 2.34 Å and 6 B at 2.34 to 2.56 Å."}, "r2SCAN_as_relaxed_by_sites_in_the_supercell_eV": {"64": 1.09, "216": 1.07, "64, for the larger cell's form and saddle": 1.09}, "structures": {"about": "The cells are the host's r²SCAN ones. The atoms are those within 4.5 Å of the guest, in Å from it, as r²SCAN relaxed them. The saddle needn't lie beside the lowest form.", "space_group": "F-43m (216)", "conventional_cell_ang": [[4.784, 0.0, 0.0], [0.0, 4.784, 0.0], [0.0, 0.0, 4.784]], "supercell_ang": [[0.0, -14.351, 0.0], [-14.351, 0.0, 0.0], [0.0, 0.0, -14.351]], "lowest_form": ["Pd 0.00 0.00 0.00", "B -1.54 1.04 -1.04", "B 1.05 -1.55 -1.03", "B 1.05 1.03 1.55", "As -0.24 -0.24 -2.36", "As -0.24 2.36 0.24", "As 2.36 -0.24 0.24", "B -1.41 -1.42 1.42", "As -2.70 -0.21 0.21", "As -0.20 -2.70 0.21", "As -0.20 -0.21 2.70", "B 1.00 0.99 -3.42", "B 1.00 3.42 -0.99", "B 3.42 0.99 -0.99", "As 2.17 2.17 -2.16", "B -1.45 -1.45 -3.43", "B -1.45 3.44 1.46", "B 3.44 -1.46 1.46", "As -2.64 2.22 -2.22", "As 2.22 -2.65 -2.21", "As 2.22 2.21 2.65", "B -3.83 -1.43 -0.99", "B -3.83 0.99 1.43", "B -1.42 -3.84 -0.99", "B -1.42 0.99 3.84", "B 1.00 -3.84 1.43", "B 1.00 -1.43 3.84", "As -2.61 -2.62 -2.18", "As -2.61 2.18 2.62", "As 2.19 -2.62 2.62"], "highest_saddle": ["Pd 0.00 0.00 0.00", "As -1.35 -1.38 -1.23", "As 1.38 1.35 -1.22", "As -1.29 1.30 1.44", "B 0.02 -0.01 -2.34", "As 1.32 -1.31 1.43", "B -2.43 -0.03 0.10", "B 0.03 2.44 0.11", "B 0.00 -2.46 0.10", "B 2.46 0.00 0.10", "B 0.02 -0.01 2.56", "As -1.18 1.19 -3.49", "As 1.21 -1.21 -3.49", "As -3.58 1.19 -1.09", "As -1.18 3.59 -1.09", "As 1.21 -3.61 -1.09", "As 3.61 -1.21 -1.09", "As -3.58 -1.21 1.31", "As 1.22 3.59 1.31", "As -1.19 -3.61 1.31", "As 3.62 1.19 1.31", "B -2.37 2.38 -2.28", "As -1.19 -1.21 3.71", "As 1.22 1.19 3.71", "B 2.41 -2.40 -2.28", "B -2.38 -2.40 2.50", "B 2.41 2.38 2.50", "B -2.49 -2.51 -2.39", "B 2.52 2.49 -2.39", "B -2.46 2.46 2.58", "B 2.49 -2.48 2.58"]}, "warnings_in_any_run_including_those_set_aside": {"cutoff_below_recommended": "The cutoff of 420 eV is below the recommended 500 eV.", "lost_moment": "An atom or the cell lost its initial magnetic moment.", "changed_spin": "The magnetic moment of an atom or the cell changed by 0.1 Bohr magnetons between two SCF runs.", "neb_end_point": "The last end point has a residual force of 0.0594 eV/Å, so the barrier from this end point is underestimated.", "no_starting_moments": "The calculation may have missed a lower-energy magnetic state."}, "run_times": ["a first look at one charge, with several r²SCAN relaxations side by side, in our DFT code (65 atoms): 589 s on 16 vCPUs (AMD EPYC).", "a stretch of the search, which is many r²SCAN relaxations and elastic bands, in our DFT code, 2 runs (65 to 217 atoms): 1,406 to 5,287 s each on 16 vCPUs (AMD EPYC).", "r²SCAN single point, in our DFT code, 2 runs (65 atoms): 34 to 41 s each on 16 vCPUs (AMD EPYC).", "r²SCAN single point, at the higher cutoff and on the finer mesh, in our DFT code, 2 runs (217 atoms): 237 to 271 s each on 16 vCPUs (AMD EPYC).", "relaxations in r²SCAN and then in HSE06, in our DFT code (65 atoms): 185 s on 16 vCPUs (AMD EPYC).", "elastic bands in r²SCAN and then in HSE06, with their ends' relaxations, in our DFT code (65 atoms): 881 s on 16 vCPUs (AMD EPYC).", "HSE06 single point, in our DFT code (65 atoms): 96 s on 16 vCPUs (AMD EPYC).", "r²SCAN single points that test a closed shell against spin-polarised states, in our DFT code (217 atoms): 601 s on 16 vCPUs (AMD EPYC).", "r²SCAN and HSE06 single points that test a closed shell against spin-polarised states, in our DFT code, 2 runs (65 atoms): 635 to 677 s each on 16 vCPUs (AMD EPYC)."]}